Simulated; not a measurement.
{"formula": "Na4AgF5", "space_group": "Immm", "property": "point defect", "of": {"defect": "S on F's site", "site": ["F", "2d", 0.5, 0, 0.5]}, "method": {"name": "r²SCAN supercell at one k-point, searched from several starting structures in PBEsol, corrected for its size, and set against HSE06's band edges", "program": "VASP 6.6.1, with our DFT code for the band edges and the permittivity, and pydefect 0.10.1 for the correction", "known_error": "Twenty-four acceptors' levels were 0.26 eV from measured ones on average, and mostly too deep, and localised holes were up to 0.8 eV too deep; formation energies were 0.5 eV off for Schottky and Frenkel pairs, nearly all in halides, and a like calculation of neutral oxygen vacancies was 0.8 eV off."}, "notes": ["Charges from +1 to −1 were calculated, in a supercell of 60 atoms whose images lie 9.8 Å apart. There, at one mean-value k-point, away from Γ, VASP relaxed twelve defect structures with PBEsol, and then, with r²SCAN, the best at each charge that the defect held. A relaxation stops, often at its first step in the second functional, once it is predicted to gain under 4 meV more in the first or 8 meV in the second, and that gain is counted. One that runs out of steps may have up to 50 meV left. The size correction (after Kumagai and Oba) uses a static permittivity of 5.4 to 6.7 by axis. Of three sites it is on the one that is lowest at a charge of −1, by 0.23 and 2.35 eV in PBEsol. Its other charges were started only there, and on another site its levels may differ.", "F₂ is taken as no richer than at 1000 K and 1 bar, and all else is at 0 K.", "The remaining notes are on the crystal's structure and ground state.", "r²SCAN puts Cu's and Ag's filled d levels too high, so such a compound's gap is typically 1 to 2 eV too narrow, and can close."], "caution": "Some of these results are doubtful; see the notes after them.", "structure": {"cell": {"a": 3.266, "b": 4.675, "c": 16.746}, "sites": [["Na", "4i", 0, 0, 0.2043], ["Na", "4i", 0, 0, 0.3977], ["Ag", "2a", 0, 0, 0], ["F", "2d", 0.5, 0, 0.5], ["F", "4j", 0.5, 0, 0.1116], ["F", "4j", 0.5, 0, 0.3012]], "relaxed_in": "r²SCAN", "starting_structure": "a calculated one, made by putting other elements into a structure from the Materials Project or the Crystallography Open Database and relaxing it with the learned potential PET-OMat"}, "values": {"host_band_gap_eV": 3.68, "stable_charges": [0, -1], "further_charges_may_be_stable": true, "transition_levels": [{"charges": "0/-1", "above_valence_band_eV": 1.96, "below_conduction_band_eV": 1.72, "kind": "hole localised at the defect"}], "formation_energy_with_fermi_level_at_valence_band_top_eV": {"0": 3.89, "-1": 5.85}, "formation_energy_with_fermi_level_in_mid_gap_eV": 3.89, "growth_for_these_energies": {"favours_the_defect": "most", "chemical_potentials_from_elements_at_0_K_eV": {"S": -1.81, "F": -1.93}, "in_equilibrium_with": ["the phases into which the crystal would decompose, in its place", "solid NaF from the Materials Project", "solid NaAgF₂ (structure by analogy)", "solid SF₆ from the Materials Project", "solid NaAg₄F₄ from our own calculations"]}, "unpaired_electrons": {"0": 1, "-1": 0}, "capture_of_a_carrier": {"charge_before": 0, "captures": "electron", "zero_phonon_line_eV": 1.72, "relaxation_energy_eV": 1.05, "mean_phonon_energy_meV": 36, "huang_rhys_factor": 28.9, "classical_barrier_to_nonradiative_capture_eV": 0.11, "emission_peak_if_radiative_eV": 0.67, "emission_width_at_300_K_eV": 0.59}}, "ground_state": {"method": "r²SCAN", "program": "our DFT code", "energy_above_hull_meV_per_atom": 15, "magnetic_order": "none"}, "notes_on_the_results": {"notes": ["Aligned by the mean electrostatic potential, HSE06's valence-band top lies 1.03 eV below r²SCAN's, and its conduction-band bottom 0.46 eV above r²SCAN's, whose gap is 2.19 eV with the supercell's settings. Unless it is said below, a deep level stays put while those edges move, so its depth changes by that edge's shift.", "At the level (0/−1) the hole is localised on and around one Ag (one with 1 F and 1 S neighbours). Its energy is taken from the orbital that it empties, in the distorted cell with that orbital filled, since r²SCAN would spread it out, and moves with the valence-band top from r²SCAN to HSE06. It isn't known whether the defect can turn positive, since no starting structure put a second hole into the first one's distortion.", "At a charge of −1, it has 2 Ag at 2.34 Å and 4 Na at 2.56 Å, where F had 2 Ag at 2.34 Å and 4 Na at 2.37 Å. At a charge of 0 the defect has the localised hole. 33% of its orbital is on one Ag, with 33% on another Ag and 15% on one S, up to 4.7 Å away. The first Ag's bond to F, of 2.28 Å, shortens by 0.03 Å, and its bond to S, of 2.35 Å, shortens by 0.02 Å. Farther out, four Ag at 3.08 to 5.57 Å move most, by 0.15 Å.", "These energies put the crystal 15 meV per atom above its competing phases of other formulas, which is within the functional's error, so it is taken as level with them, which narrows the chemical potentials' range or fixes them.", "At a charge of 0 the defect can capture an electron from the conduction-band bottom, which frees 1.72 eV. The atoms then move, by 3.7 amu^½ Å in mass-weighted distance, and give 1.05 eV to phonons, so the emission peaks at 0.67 eV. Of that relaxation, 0.60 eV is the correction for the cell's size, mostly for the ions' polarisation beyond it. The motion and its forces are only those within the cell. By the forces that set off that motion, the phonons' mean energy is 36 meV, and so the Huang–Rhys factor is 29. That makes the band 0.46 eV wide at half its height in the cold, and 0.59 eV at 300 K. The two states' parabolas cross 0.11 eV up, which is the classical barrier to capture without light. Any error in HSE06's gap passes into these energies. Stiff modes rule the phonons' mean energy, so the Huang–Rhys factor is a lower bound. The electron is taken from its band's edge, though by this method it first traps itself in this crystal, by 0.42 eV, which would lower the zero-phonon line by as much. In our tests in GaN, this method's emission peaks were 0.15 to 0.9 eV too low.", "At a charge of +1, r²SCAN's own state would be stable. It is left out, since this method can't put a further hole's energy on the same footing as the trapped first one's, so the defect may well turn positive.", "These further numbers aren't settled. A state at a charge of +1 isn't counted, since this method can't put a further, loosely held hole on the same footing as the trapped first one. If it is counted, then by r²SCAN's own states, at +1, 0 and −1, without the trapped one, (+1/0) lies 0.59 eV above the valence-band top.", "By this method a hole also traps itself in the perfect crystal, by 1.19 eV, so no more than the rest of its depth binds it to the defect.", "Only the nearest neighbours are listed, so longer bonds may be left out. HSE06 often makes so wide a gap too narrow, by a few tenths of an eV or, in the widest, by over 2 eV, so levels may lie further from one edge or both than is given, and one just inside the true gap may be missed. The edges' error also passes into the formation energies of charged states, and of those with a shallow or localised carrier."]}, "run_times": {"this_property": ["Our DFT code, r²SCAN single point (10 atoms, 80 k-points): 6 s on 4 vCPUs (Intel Xeon).", "Our DFT code, HSE06 single point with band energies (10 atoms, 100 k-points, bands at 1 k-point): 17 s on 16 vCPUs (AMD EPYC).", "Our DFT code, r²SCAN single point with band energies (10 atoms, 200 k-points, bands at 4 k-points): 12 s on 4 vCPUs (Intel Xeon).", "Our DFT code, r²SCAN DFPT Γ-point phonons, permittivity and Born charges with their ground state (10 atoms, 80 k-points, further k-points of its own for the field's response): 33 s on 16 vCPUs (Intel Xeon).", "pydefect, finite-size charge corrections, 16 runs: 2 to 3 s each on 4 vCPUs (AMD EPYC), summing to 35 s.", "Its runs, timed or not, include those on the perfect crystal, and any on an element, but not those behind its hull of competing phases."]}}